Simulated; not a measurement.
{"formula": "C12H20N6O2", "space_group": "P-1", "property": "effective masses", "method": {"name": "r²SCAN+rVV10 without spin–orbit coupling or phonons, as the bare bands' conductivity masses, averaged over each edge's carriers at 300 K", "program": "The DFT code and BoltzTraP2 26.3.1"}, "notes": ["A carrier's mass is the harmonic mean over directions.", "The distance to the next band is the least at one k-point, among the states within 0.1 eV of the edge.", "Values are capped at 50 mₑ. A heavier mass is only rough, and the interpolation's noise can make it far too light.", "Coordinates of k are in the reciprocal axes of the conventional cell.", "The remaining notes are on the crystal's structure and ground state.", "In a crystal of molecules, the gap in r²SCAN+rVV10 was typically 35 to 45% narrower than by G₀W₀ in our tests."], "caution": "Some of these results are doubtful; see the notes after them.", "values": {"electron_mass_mₑ": 2.6, "electron_masses_by_direction_mₑ": {"at 11° from b": 1.2, "at 14° from c": 4.6, "at 8° from the normal to the bc plane": 11}, "electron_density_of_states_mass_mₑ": 3.2, "effective_density_of_conduction_states_at_300_K_per_cm3": 1.4e+20, "conduction_bottom_at": "zone-boundary point k = (0.5, 0, 0)", "distance_to_the_next_conduction_band_eV": 0.46, "hole_mass_mₑ": 12, "hole_masses_by_direction_mₑ": {"at 2° from a": 4.9, "at 16° from [01−1]": 26, "at 19° from [011]": "over 50"}, "hole_density_of_states_mass_mₑ": 11, "effective_density_of_valence_states_at_300_K_per_cm3": 8.8e+20, "valence_top_at": "zone-boundary point k = (0.5, −0.5, 0)", "distance_to_the_next_valence_band_eV": 0.29}, "structure": {"cell": {"a": 6.296, "b": 7.164, "c": 7.663, "alpha": 93.66, "beta": 109.47, "gamma": 94.28}, "sites": [["C", "2i", 0.0316, 0.255, 0.4711], ["C", "2i", 0.1543, 0.8137, 0.8801], ["C", "2i", 0.2319, 0.6317, 0.9615], ["C", "2i", 0.2499, 0.3463, 0.4712], ["C", "2i", 0.3151, 0.895, 0.6342], ["C", "2i", 0.4703, 0.5967, 0.9692], ["H", "2i", -0.0135, 0.8359, 0.8854], ["H", "2i", 0.113, 0.5127, 0.8807], ["H", "2i", 0.2294, 0.4829, 0.4151], ["H", "2i", 0.2225, 0.638, 0.102], ["H", "2i", 0.2727, 0.9338, 0.9571], ["H", "2i", 0.3179, 0.913, 0.3605], ["H", "2i", 0.32, 0.2591, 0.3859], ["H", "2i", 0.3681, 0.3652, 0.6135], ["H", "2i", 0.4066, 0.2934, 0.9373], ["H", "2i", 0.4857, 0.6079, 0.8317], ["O", "2i", 0.5005, 0.0234, 0.2626], ["N", "2i", 0.0183, 0.774, 0.3798], ["N", "2i", 0.1434, 0.8143, 0.6874], ["N", "2i", 0.2348, 0.8636, 0.4464]], "relaxed_in": "r²SCAN+rVV10", "starting_structure": "a measured one from the Crystallography Open Database"}, "ground_state": {"method": "r²SCAN+rVV10", "program": "dft", "energy_above_hull_meV_per_atom": 142, "magnetic_order": "none"}, "notes_on_the_results": {"notes": ["Holes, whose edge lies at the zone-boundary point k = (0.5, −0.5, 0): 4.91 mₑ at 2° from a, 26.0 at 16° from [01−1] and 100 at 19° from [011], with a harmonic mean of 11.9. Their density-of-states mass, with all bands and valleys, is 10.7 mₑ. At the edge's own wavevector, the next band lies 0.48 eV lower. Among the states within 0.1 eV of the edge, that vertical distance falls to about 0.29 eV."], "on_the_method": {"known_error": "We have no test on crystals of molecules or on bands as narrow as its holes', whose masses depend strongly on the functional, and whose real carriers often hop as small polarons."}}, "run_times": {"this_property": ["r²SCAN+rVV10 single point with band energies, 5 runs (40 atoms, 36 k-points): from 13 s (bands at 296 k-points) to 23 s (bands at 320 k-points) on 16 vCPUs (AMD EPYC), summing to 82 s.", "BoltzTraP2, band interpolation and Boltzmann transport (40 atoms, 4 bands, 608 irreducible k-points): 8 s on 4 vCPUs (AMD EPYC).", "Together these used 22 vCPU-minutes."]}}